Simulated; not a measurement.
{"formula": "UNiZn", "space_group": "P-62m", "property": "phonon-limited electrical resistivity", "method": {"name": "An attempt at harmonic phonons and their coupling to each spin's electrons by linear response in PBEsol, without spin–orbit coupling", "program": "dft", "known_error": "It leaves out magnons and disorder of the spins, and in our tests it gave 0.24 to 0.79 times the measured resistivities of seven magnets that are ordered at 300 K, and Fe's current a polarisation of 21%, against 77% measured in a film (arXiv:2412.20531), but no crystal in those tests has f electrons among its bands."}, "notes": ["It's in PBEsol since we don't run r²SCAN's linear response on magnets.", "The remaining notes are on the crystal's structure and ground state.", "A partly filled 5f shell has several states in r²SCAN, and a calculation can end in one that is up to 0.1 eV per atom above the lowest, with another gap and another ranking of the magnetic orders. In our tests, r²SCAN's volumes for metals with moments on uranium ran from 4% too small to 7% too large.", "DFT can miss strong correlation in the 5f bands of uranium, so the real states at the Fermi level may be quite different.", "r²SCAN can give a metal moments that are too large, or that the real one lacks, and can choose the wrong order."], "caution": "Some of these results are doubtful; see the notes after them.", "values": {"resistivity_300K_microohm_cm": null}, "structure": {"cell": {"a": 6.563, "c": 4.076}, "sites": [["U", "3f", 0.4263, 0, 0], ["Ni", "1a", 0, 0, 0], ["Ni", "2d", "1/3", "2/3", 0.5], ["Zn", "3g", 0.7719, 0, 0.5]], "relaxed_in": "r²SCAN", "starting_structure": "a calculated one from the Open Quantum Materials Database"}, "ground_state": {"method": "r²SCAN", "program": "dft", "energy_above_hull_meV_per_atom": 46, "magnetic_order": "antiferromagnetic"}, "notes_on_the_results": {"notes": ["Those differ slightly, which adds to the error of any difference between the runs, and can by itself fail a check.", "No value is given. PBEsol loses or turns 100% of its moments, so the response would be of another state than the ground state's. Either state may be the real one. PBEsol treats the f electrons of U as ordinary band electrons, which is wrong where they are nearly localised.", "Its moments change by 31% with the smearing and k-points of the linear response, so they are too fragile for it.", "The run wasn't on the structure given, but on the one to which it relaxes again in PBEsol.", "The remaining notes are on the crystal's structure and ground state.", "The ground state's moments on uranium are the spins alone, without the orbital moments that spin–orbit coupling brings. The real moments on uranium, and their order, may be quite different, and in many such metals they vanish.", "In its magnetic order, a distortion shifts atoms by up to 0.01 Å, which is averaged out in the structure that is given.", "Spin–orbit coupling takes the ground state's density of states at the Fermi level from 0.63 to 0.76 per eV per atom."]}, "run_times": {"this_property": ["PBEsol single point (18 atoms, 32 k-points, spin-polarised): 51 s on 4 vCPUs (Intel Xeon).", "PBEsol single point (18 atoms, 360 k-points): 36 s on 16 vCPUs (Intel Xeon).", "PBEsol relaxation, 3 runs (18 atoms): from 62 s (144 k-points, 2 steps) to 19 min (360 k-points, spin-polarised, 6 steps) on 16 vCPUs (Intel Xeon), summing to 35 min.", "PBEsol single point, with its SCF unconverged (18 atoms, 360 k-points, spin-polarised): 7.8 min on 16 vCPUs (Intel Xeon).", "PBEsol single point (18 atoms, 360 k-points, spin-polarised): 14 min on 32 vCPUs (Intel Xeon).", "PBEsol DFPT electron–phonon coupling with its ground state and Boltzmann resistivity, stopped early after an imaginary phonon (18 atoms, 6×6×6 k-mesh, 2×2×2 q-mesh, spin-polarised): 2.5 h on 60 vCPUs (Intel Xeon).", "Together these used 169 vCPU-hours."]}}